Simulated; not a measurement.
{"step": "Rh(cod)(Cp)* + H* → Rh(cod)* + CpH*", "abbreviations": {"cod": "1,5-cyclooctadiene, C8H12", "CpH": "cyclopentadiene, C5H6", "Cp": "cyclopentadienyl, C5H5"}, "face": "Rh(100)", "about": "Part of a network of reactions for the thermal atomic layer deposition of Rh on itself. The slab was cut from the crystal at rev-vdW-DF2's lattice (a = 3.811 Å), and is 7.6 Å thick, with its lowest 60% of atoms held. In rev-vdW-DF2 its surface energy is 14% above that of the lowest face that was tried, (111). In rev-vdW-DF2's tests of this slab with Cl, CO and an adatom, a finer k-mesh than the energies' moved an energy of adsorption by up to 0.01 eV (0.6%), a wider cell (where the site was the same) by 0.007 eV (0.4%), and more held layers by 0.02 eV (1.1%), where the percentages are of those energies' mean size.", "method": "Plane-wave PAW DFT in our DFT code. rev-vdW-DF2 made the structures and vibrations, from starts that learned potentials proposed, and r²SCAN+rVV10, optB88-vdW and RPBE are single points on those structures. optB88-vdW is close kin to rev-vdW-DF2, so their agreement shows little, and RPBE has no dispersion, so it binds large fragments too weakly. A star marks what is adsorbed. Each fragment is alone in its cell on a clean face, where a film that grows is crowded and rough. Energies are electronic, with no zero-point energy unless they say so. The slab is Rh125, with its lowest 75 atoms held, in a cell of 1.82 nm² by 30 Å, with a dipole correction. Its k-mesh is 2×2 shifted for structures and 3×3 shifted for energies, which are extrapolated from a Gaussian smearing of 0.2 eV. Each energy had a search for lower electronic states. rev-vdW-DF2's also tested for a magnet, and the other methods have spin only where it found one. Wavenumbers are with the slab held still, so by the reduced mass the stretch of a bond to one of its atoms is too low, by up to about half where that atom is much the lighter. Reactants and products are each at their lowest found, and apart, from runs that aren't among those timed here. For a metal complex that any cycle doses, a whole silane, H2, O2, O3 and N2O, that is only among the forms in which it lands from the gas. Atoms count as bonded within 1.22 times the sum of their covalent radii plus 0.1 Å, and hollows of different stacking aren't told apart.", "search": "The learned potential PET-MAD began 64 scans, and refined the lowest. Another learned potential climbed from 32 copies of the lowest tops. DFT tried 4 of the lowest paths, and a lower one may exist. Moves between sites and conformers are taken to be faster than the step. One calculator jumped between all these structures, which is the likely cause of any warning on its trajectory's energy.", "known_errors": ["Against 15 barriers of small molecules on Ru, Rh, Ir and NiAl, derived from measurements (three are those of functionals that match molecular beams, one of them RPBE), the mean absolute error was 0.41 eV (46% of the mean size) in rev-vdW-DF2, 0.50 (55%) in r²SCAN+rVV10, 0.35 (39%) in optB88-vdW and 0.16 (18%) in RPBE. On average rev-vdW-DF2 put the 7 from the gas 0.56 eV (77%) too low, the 5 splittings on the surface 0.29 eV (31%) too low and the 3 recombinations 0.28 eV (22%) too high. In rev-vdW-DF2, 29 differences between them of over 0.2 eV (0.87 on average) were 58% off, and 86% had the right sign. So rev-vdW-DF2 missed our pass mark (0.2 eV and 25%, with differences under 50% off and 85% right in sign). RPBE met it. Trends between faces are barely tested. No measured case had a halogen, a precursor or a large ligand, or was on Mo or a silicide.", "In all 26 whole reactions that were checked against tabulated enthalpies (of metal halides, carbonyls and RuO₄), all four methods put the way from the gaseous precursor to the film too far uphill, by a mean 1.6 to 1.9 eV a molecule (47% to 57% of the mean size). Their spread doesn't show this error, and how it's shared among the steps is unknown.", "A random 162 steps were searched again on PET-MAD alone, about three times as hard and from another seed. In rev-vdW-DF2 its top was over 0.1 eV lower (about 14% of a typical barrier) in 24, and that much higher in 11. Only 10 of the lower ones were converged saddles that lead to the products, and those were at most 0.5 eV lower.", "As a test of the program alone, VASP made r²SCAN+rVV10 single points on the same structures for 1099 steps of smaller fragments without spin. Its barriers differed from our DFT code's by a mean 0.004 eV (0.6% of their mean size), and by at most 0.03."], "outcome": "On the lowest proposed path DFT couldn't converge this step's saddle, so the barrier is only an estimate, which may be too high or too low. The top is no stationary point: DFT relaxed it with its reacting coordinates held where PET-MAD's path was highest, and with springs on any other bond within the adsorbate that was about to part. ", "reaction_energy_eV": {"rev-vdW-DF2": -1.8, "r²SCAN+rVV10": -1.89, "optB88-vdW": -1.88, "RPBE": -1.22, "range": "0.67 eV, 39% of their mean size (0.09 eV without RPBE)", "signs": "agree"}, "in_rev-vdW-DF2": {"apart": {"Rh(cod)(Cp)*": "C to 1 Rh (×4); C to 2 Rh", "H*": "H to 2 Rh", "Rh(cod)*": "Rh to 4 Rh", "CpH*": "C to 1 Rh (×4); H to 1 Rh"}, "at_the_top": {"bonds_to_the_slab_Å": {"C22–Rh(s)": [2.2], "C24–Rh(s)": [2.27, 2.5], "C26–Rh(s)": [2.28], "C28–Rh(s)": [2.16], "C30–Rh(s)": [2.19], "H32–Rh(s)": [1.77, 1.77]}, "own_bonds_Å": {"Rh1–C2": 2.12, "Rh1–C4": 2.12, "C2–C4": 1.42, "C4–C6": 1.51, "C6–C9": 1.54, "Rh1–C12": 2.12, "C9–C12": 1.52, "Rh1–C14": 2.09, "C12–C14": 1.43, "C14–C16": 1.51, "C2–C19": 1.52, "C16–C19": 1.54, "Rh1–C22": 2.5, "Rh1–C24": 2.38, "C22–C24": 1.47, "Rh1–C26": 2.27, "C24–C26": 1.49, "C26–C28": 1.48, "C22–C30": 1.48, "C28–C30": 1.48}, "bader_charge_e": -0.07, "bader_charges_e": {"Rh1": 0.47, "C2": -0.08, "C4": -0.08, "C6": 0.06, "C9": 0.05, "C12": -0.07, "C14": -0.06, "C16": 0.05, "C19": 0.05, "C22": -0.16, "C24": -0.16, "C26": -0.2, "C28": -0.12, "C30": -0.13}, "work_function_eV": {"clean": 5.37, "with_it": 4.02}, "d_band_centre_of_the_bonded_atoms_when_clean_eV": -1.69, "largest_move_of_a_slab_atom_Å": 0.08}}, "notes": ["Rh(cod)(Cp)* is taken as it lands from the gas, with no full bond from its Rh to the slab. A form with one may be much lower, and may be the one in which it lands on another face.", "Whatever has over nine atoms other than H is in a wider cell than the rest. Each energy is taken against its own cell's clean slab."], "run_times": ["a search for a fragment's poses with the learned potential PET-MAD (156 atoms): 2,037 s on 16 vCPUs (AMD EPYC).", "a search for a step's saddles with the learned potential PET-MAD (157 atoms): 11,664 s on 16 vCPUs (Intel Xeon).", "rev-vdW-DF2 search for a saddle and its ends in our DFT code, with the learned potential PET-MAD choosing the steps (157 atoms): 9,578 s on 16 vCPUs (AMD EPYC).", "rev-vdW-DF2 relaxation of a slab in our DFT code (125 atoms): 209 s on 16 vCPUs (Intel Xeon).", "a run of our DFT code that needed more memory, 2 runs (125 to 157 atoms): 249 to 338 s each on 16 vCPUs (AMD EPYC, Intel Xeon).", "rev-vdW-DF2 single point on a slab in our DFT code, with a search for lower electronic states, 2 runs (125 to 157 atoms): 524 to 1,079 s each on 32 vCPUs (AMD EPYC, Intel Xeon).", "r²SCAN+rVV10 single point on a slab in our DFT code, with a search for lower electronic states, 2 runs (125 to 157 atoms): 692 to 852 s each on 16 vCPUs (Intel Xeon).", "optB88-vdW single point on a slab in our DFT code, with a search for lower electronic states, 2 runs (125 to 157 atoms): 173 to 244 s each on 16 vCPUs (AMD EPYC).", "RPBE single point on a slab in our DFT code, with a search for lower electronic states, 2 runs (125 to 157 atoms): 144 to 180 s each on 16 vCPUs (AMD EPYC).", "rev-vdW-DF2 single point on a slab in our DFT code, with a search for lower electronic states (125 atoms): 90 s on 16 vCPUs (AMD EPYC).", "searches for saddles and their ends with a learned potential, and not DFT (157 atoms): 34 s on one shared H100.", "rev-vdW-DF2 force constants of an adsorbate by finite differences in our DFT code, 6 runs (157 atoms): 1,607 to 5,250 s each on 16 vCPUs (Intel Xeon)."]}